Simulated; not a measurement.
{"series": "Wet etching of SiF–CH₂ at a corner of the cage Si₄(CH₂)₆, whose other corners bear H, with 3 further water molecules", "what_changes": "the etchant", "about": "These values are gathered from the members' own records, and the series may have further members that aren't given here. A pair of members is compared in the methods that have both. The methods disagree on it if two put it in opposite orders, each by more than any stated margin, and it's otherwise too close to tell if one is within that margin. Signs are counted likewise. A percentage is null where the mean size is within the margin. Agreement between methods doesn't show that they're right.", "quantities": [{"quantity": "the free-energy barrier at 25 °C, in kJ/mol, as the largest rise from the separate reactants, their complex or an intermediate", "methods_and_checks": ["Each cluster is a free molecule, whose name gives the bond that breaks after a dash, or as atoms 1 and 2 of its SMILES, and one step's rate isn't a film's etch rate. The functionals' values are def2-TZVPD single points by PySCF 2.15.1, in SMD water unless another continuum is named, on B3LYP-D4's structures, which a learned potential proposed, and with B3LYP-D4's vibrations. Any CCSD(T) is Psi4 1.11's DLPNO, with MP2's correction to the basis limit and ωB97M-V's solvation. The separate reactants are the cluster alone, and the etchant with its waters, each at 1 mol/L but for water, which is pure. Every method's barrier is along the path whose top is the lowest found by ωB97M-V, though it may start from a minimum beside that path, and every method's highest free energy is on that same path, which needn't be the lowest by the other methods. These calculations missed their check against measurements. ωB97M-V's barriers are 13 kJ/mol (17%) off on average for molecules in water, and order 49 of 53 clearly different pairs rightly, but its differences are about as far off as the measured ones are large. Against films' etch rates it's 27 kJ/mol (30%) off for Si, Ge and their compounds, and 44 (54%) too low for metals' oxides. It orders only 24 of 35 clear pairs of films rightly, and wrongly makes nitride faster than silica in dilute HF, and Ge slower than Si in H₂O₂.", {"for": ["OH⁻", "H₃O⁺ (hydrolysis)"], "about": "Water's own path also runs in such a bath, so a barrier above water's doesn't mean that this etchant slows the step."}, {"for": ["H₃O⁺ (hydrolysis)"], "about": "H₃O⁺ has to stay beside the bond, and one of its own few waters attacks, so its barrier is probably higher than in a bath. "}], "members": [{"member": "water", "note": "Associative.", "ωB97M-V": 190.1, "PBE0-D3(BJ)": 187.4, "r²SCAN-D4": 177.6, "LC-ωPBE-D3(BJ)": 197.0, "ωB97M-V in C-PCM": 201.7}, {"member": "OH⁻", "note": "Associative.", "ωB97M-V": 118.1, "PBE0-D3(BJ)": 124.5, "r²SCAN-D4": 116.3, "LC-ωPBE-D3(BJ)": 136.7, "ωB97M-V in C-PCM": 110.3}, {"member": "H₃O⁺ (hydrolysis)", "note": "Direct.", "PBE0-D3(BJ)": 187.9, "r²SCAN-D4": 180.3, "LC-ωPBE-D3(BJ)": 188.7, "ωB97M-V in C-PCM": 177.3}, {"member": "HF", "note": "Associative. Its record lists a doubt.", "ωB97M-V": 175.0, "PBE0-D3(BJ)": 174.4, "r²SCAN-D4": 160.9, "LC-ωPBE-D3(BJ)": 185.7, "ωB97M-V in C-PCM": 182.4}, {"member": "F⁻", "note": "Associative.", "ωB97M-V": 164.7, "PBE0-D3(BJ)": 169.3, "r²SCAN-D4": 155.2, "LC-ωPBE-D3(BJ)": 187.0, "ωB97M-V in C-PCM": 159.1}, {"member": "HF₂⁻", "note": "Associative.", "ωB97M-V": 168.8, "PBE0-D3(BJ)": 173.3, "r²SCAN-D4": 155.9, "LC-ωPBE-D3(BJ)": 187.4, "ωB97M-V in C-PCM": 169.2}]}, {"quantity": "the path's highest free energy above the separate reactants at 25 °C, in kJ/mol", "methods_and_checks": ["Each cluster is a free molecule, whose name gives the bond that breaks after a dash, or as atoms 1 and 2 of its SMILES, and one step's rate isn't a film's etch rate. The functionals' values are def2-TZVPD single points by PySCF 2.15.1, in SMD water unless another continuum is named, on B3LYP-D4's structures, which a learned potential proposed, and with B3LYP-D4's vibrations. Any CCSD(T) is Psi4 1.11's DLPNO, with MP2's correction to the basis limit and ωB97M-V's solvation. The separate reactants are the cluster alone, and the etchant with its waters, each at 1 mol/L but for water, which is pure. Every method's barrier is along the path whose top is the lowest found by ωB97M-V, though it may start from a minimum beside that path, and every method's highest free energy is on that same path, which needn't be the lowest by the other methods. These calculations missed their check against measurements. ωB97M-V's barriers are 13 kJ/mol (17%) off on average for molecules in water, and order 49 of 53 clearly different pairs rightly, but its differences are about as far off as the measured ones are large. Against films' etch rates it's 27 kJ/mol (30%) off for Si, Ge and their compounds, and 44 (54%) too low for metals' oxides. It orders only 24 of 35 clear pairs of films rightly, and wrongly makes nitride faster than silica in dilute HF, and Ge slower than Si in H₂O₂.", {"for": ["OH⁻", "H₃O⁺ (hydrolysis)"], "about": "Water's own path also runs in such a bath, so a barrier above water's doesn't mean that this etchant slows the step."}, {"for": ["H₃O⁺ (hydrolysis)"], "about": "H₃O⁺ has to stay beside the bond, and one of its own few waters attacks, so its barrier is probably higher than in a bath. "}], "members": [{"member": "water", "ωB97M-V": 190.1, "PBE0-D3(BJ)": 187.4, "r²SCAN-D4": 177.6, "LC-ωPBE-D3(BJ)": 197.0, "ωB97M-V in C-PCM": 201.7}, {"member": "OH⁻", "ωB97M-V": 118.1, "PBE0-D3(BJ)": 124.5, "r²SCAN-D4": 116.3, "LC-ωPBE-D3(BJ)": 136.7, "ωB97M-V in C-PCM": 110.3}, {"member": "H₃O⁺ (hydrolysis)", "PBE0-D3(BJ)": 187.9, "r²SCAN-D4": 180.3, "LC-ωPBE-D3(BJ)": 188.7, "ωB97M-V in C-PCM": 177.3}, {"member": "HF", "ωB97M-V": 175.0, "PBE0-D3(BJ)": 174.4, "r²SCAN-D4": 160.9, "LC-ωPBE-D3(BJ)": 185.7, "ωB97M-V in C-PCM": 182.4}, {"member": "F⁻", "ωB97M-V": 164.7, "PBE0-D3(BJ)": 169.3, "r²SCAN-D4": 155.2, "LC-ωPBE-D3(BJ)": 187.0, "ωB97M-V in C-PCM": 159.1}, {"member": "HF₂⁻", "ωB97M-V": 168.8, "PBE0-D3(BJ)": 173.3, "r²SCAN-D4": 155.9, "LC-ωPBE-D3(BJ)": 187.4, "ωB97M-V in C-PCM": 169.2}]}, {"quantity": "the free energy of the whole reaction with the neutral reagent, between separate molecules with no explicit water at 25 °C, in kJ/mol", "methods_and_checks": ["Each cluster is a free molecule, whose name gives the bond that breaks after a dash, or as atoms 1 and 2 of its SMILES, and one step's rate isn't a film's etch rate. The functionals' values are def2-TZVPD single points by PySCF 2.15.1, in SMD water unless another continuum is named, on B3LYP-D4's structures, which a learned potential proposed, and with B3LYP-D4's vibrations. Any CCSD(T) is Psi4 1.11's DLPNO, with MP2's correction to the basis limit and ωB97M-V's solvation. The separate reactants are the cluster alone, and the etchant with its waters, each at 1 mol/L but for water, which is pure.", "Against eight measured equilibria, ωB97M-V's net reactions are 28 kJ/mol (109%) too favourable for the four in which HF replaces a borate's OH, and 6 (47%) off on average for the rest.", {"for": ["HF"], "about": "Against the NBS tables (Wagman et al., J. Phys. Chem. Ref. Data 11, Suppl. 2, 1982), ωB97M-V in SMD hydrates a lone HF 14 kJ/mol (43%) too weakly, and a water 4 kJ/mol (16%) too strongly, which by itself makes the side with HF too high."}], "members": [{"member": "water", "ωB97M-V": -57.8, "PBE0-D3(BJ)": -53.9, "r²SCAN-D4": -65.1, "LC-ωPBE-D3(BJ)": -49.6, "CCSD(T)": -57.5, "ωB97M-V in C-PCM": -60.0}, {"member": "HF", "ωB97M-V": -96.4, "PBE0-D3(BJ)": -88.4, "r²SCAN-D4": -104.1, "LC-ωPBE-D3(BJ)": -86.2, "CCSD(T)": -95.2, "ωB97M-V in C-PCM": -96.0}], "agreement": {"margin": 4.0, "all methods": {"on_each_member's_sign": {"agree": 2, "disagree": 0}, "on_each_pair's_order": {"agree": 1, "disagree": 0}}, "PBE0-D3(BJ) against ωB97M-V": {"on_each_member's_sign": {"agree": 2, "disagree": 0}, "on_each_pair's_order": {"agree": 1, "disagree": 0}, "mean_difference": 5.95, "mean_absolute_difference_as_percent_of_the_mean_size": 7.7, "mean_absolute_difference_in_changes_between_members_as_percent_of_their_mean_size": 10.6}, "r²SCAN-D4 against ωB97M-V": {"on_each_member's_sign": {"agree": 2, "disagree": 0}, "on_each_pair's_order": {"agree": 1, "disagree": 0}, "mean_difference": -7.5, "mean_absolute_difference_as_percent_of_the_mean_size": 9.7, "mean_absolute_difference_in_changes_between_members_as_percent_of_their_mean_size": 1.0}, "LC-ωPBE-D3(BJ) against ωB97M-V": {"on_each_member's_sign": {"agree": 2, "disagree": 0}, "on_each_pair's_order": {"agree": 1, "disagree": 0}, "mean_difference": 9.2, "mean_absolute_difference_as_percent_of_the_mean_size": 11.9, "mean_absolute_difference_in_changes_between_members_as_percent_of_their_mean_size": 5.2}, "CCSD(T) against ωB97M-V": {"on_each_member's_sign": {"agree": 2, "disagree": 0}, "on_each_pair's_order": {"agree": 1, "disagree": 0}, "mean_difference": 0.75, "mean_absolute_difference_as_percent_of_the_mean_size": 1.0, "mean_absolute_difference_in_changes_between_members_as_percent_of_their_mean_size": 2.3}, "ωB97M-V in C-PCM against ωB97M-V": {"on_each_member's_sign": {"agree": 2, "disagree": 0}, "on_each_pair's_order": {"agree": 1, "disagree": 0}, "mean_difference": -0.9, "mean_absolute_difference_as_percent_of_the_mean_size": 1.7, "mean_absolute_difference_in_changes_between_members_as_percent_of_their_mean_size": 6.7}}}]}